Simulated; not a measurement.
{"formula": "V2Os3Si2", "space_group": "R3m", "property": "Mössbauer parameters", "of": {"nucleus": "189Os"}, "method": {"name": "r²SCAN", "program": "dft", "known_error": "These runs use's own PAW data, which differ from the ground state's."}, "notes": ["The parameters are for atoms at rest. Velocities are for the γ ray of 36.2 keV. The coupling is eQVzz, for the ground level's tabulated quadrupole moment Q of +860 mb (Stone, IAEA, INDC(NDS)-0833, 2021). A site's number counts its element's sites in the structure's order.", "The isomer shift is against a source of ¹⁸⁹Ir, from the density at the nucleus by a straight line that is fitted to the measured shifts of 5 sites. So few sites, none of them in an alloy, make the known error itself unsure, and three of them are complex ions, which we calculated in salts of our own choice. We haven't compared this nucleus's calculated couplings with measured ones.", "Spin–orbit coupling is left out, which can move the gradients at and beside Os. In our tests it moved some heavy elements' by next to nothing, and Bi's in Bi₂Se₃ by over half."], "caution": "The crystal's structure or ground state is in some doubt; see the notes after the results.", "values": {"sites": {"Os1": {"isomer_shift_mm_per_s": -0.81, "quadrupole_coupling_mm_per_s": 4.35, "Vzz_1e21_V_per_m2": 6.11, "asymmetry": 0, "Vzz_axis": "along c (along its bonds to Si and V)"}, "Os2": {"isomer_shift_mm_per_s": -0.49, "quadrupole_coupling_mm_per_s": 1.12, "Vzz_1e21_V_per_m2": 1.57, "asymmetry": 0, "Vzz_axis": "along c (along its bonds to Si and V)"}, "Os3": {"isomer_shift_mm_per_s": 0.34, "quadrupole_coupling_mm_per_s": 0}}, "mean_isomer_shift_mm_per_s": -0.32}, "structure": {"cell": {"a": 4.128, "c": 20.169}, "sites": [["V", "3a", 0, 0, 0], ["V", "3a", 0, 0, 0.4879], ["Os", "3a", 0, 0, 0.1195], ["Os", "3a", 0, 0, 0.6181], ["Os", "3a", 0, 0, 0.8693], ["Si", "3a", 0, 0, 0.2524], ["Si", "3a", 0, 0, 0.7391]], "relaxed_in": "r²SCAN", "starting_structure": "a calculated one from the Open Quantum Materials Database"}, "ground_state": {"method": "r²SCAN", "program": "dft", "energy_above_hull_meV_per_atom": 10, "magnetic_order": "none"}, "notes_on_the_results": {"notes": ["By Löwdin's projections in the DFT code, Os1's d orbitals hold 7.15 electrons, and dxy + dx²−y² − (dxz + dyz)/2 − dz² is +0.03, with z along the axis of Vzz; Os2's d orbitals hold 7.20 electrons, and dxy + dx²−y² − (dxz + dyz)/2 − dz² is +0.03, with z along the axis of Vzz; Os3's d orbitals hold 7.19 electrons. These counts move charge from anions to cations, so they compare only between sites with like neighbours, and to about 0.03 electron. A positive imbalance makes Vzz more positive, but uneven p orbitals, which aren't counted, often outweigh it.", "The remaining notes are on the crystal's structure and ground state.", "The ground state's bands, in r²SCAN, touch or overlap only slightly, and that functional can close a real gap."]}, "run_times": {"this_property": ["r²SCAN single point with electric field gradients (7 atoms, 4,000 k-points): 2.6 min on 4 vCPUs (Intel Xeon).", "r²SCAN single point with electric field gradients on a coarser k-mesh as a check (7 atoms, 2,048 k-points): 29 s on 4 vCPUs (Intel Xeon).", "r²SCAN single point (7 atoms, 864 k-points): 41 s on 4 vCPUs (Intel Xeon).", "Together these used 15 vCPU-minutes."]}}